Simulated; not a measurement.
{"formula": "Rb4Au2AsP", "space_group": "Amm2", "property": "orbital make-up of the electronic states", "method": {"name": "r²SCAN+rVV10, with Löwdin's projections of the states", "program": "our DFT code", "known_error": "In our tests on 61 crystals, our DFT code and VASP agreed within 0.05 eV on a centre and 1 point on a share nine times in ten, but another choice of orbitals often changes a share by 10 to 60% of itself, and typically moves a centre by 0.1 eV, or by 0.3 for an early metal's d and 0.7 for a metal's p."}, "notes": ["Our DFT code projects the states on free atoms' orbitals, made orthogonal by Löwdin's method, and our own script averages over energy, so counts and shares are approximate.", "A shell's centre is the mean energy of the middle 80% of its filled states, over all its element's atoms, and its marks are the means around their 10% and 90% points. Its count includes its share of the bonds, so a formally empty shell has one too.", "Energies are from the valence-band top, and states are counted down to −12 eV, or −17 for Rb 4p, As 4s, As 4p and P 3p. A shell may have gaps between its marks, so its centre is a mean and needn't be a level. Weight in a distant band can pull a mark far out, and the centre too.", "The shares of the highest filled and the lowest empty state are means over any states that are degenerate with them. Those within 0.3 eV can differ, since a flatter band nearby can outweigh that state.", "These states are calculated without spin–orbit coupling, which would split Au 5d and Rb 4p.", "The remaining notes are on the crystal's structure and ground state.", "The gap in r²SCAN+rVV10 is typically 20 to 30% too narrow, by our tests."], "caution": "Some of these results are doubtful; see the notes after them.", "structure": {"cell": {"a": 6.332, "b": 10.263, "c": 7.64}, "sites": [["Rb", "4d", 0, 0.1702, 0], ["Rb", "4e", 0.5, 0.1715, 0.2984], ["Au", "4c", 0.2538, 0, 0.6567], ["As", "2a", 0, 0, 0.4044], ["P", "2b", 0.5, 0, 0.8942]], "relaxed_in": "r²SCAN+rVV10", "starting_structure": "a calculated one from the Open Quantum Materials Database"}, "values": {"filled_shells": {"Rb 4p": {"electrons_per_atom": 6.0, "centre_eV": -12.34, "lower_mark_eV": -12.7, "upper_mark_eV": -12.0}, "Au 5d": {"electrons_per_atom": 9.7, "centre_eV": -3.97, "lower_mark_eV": -5.0, "upper_mark_eV": -2.9}, "As 4s": {"electrons_per_atom": 1.8, "centre_eV": -9.99, "lower_mark_eV": -11.0, "upper_mark_eV": -6.3}, "As 4p": {"electrons_per_atom": 4.5, "centre_eV": -1.65, "lower_mark_eV": -4.6, "upper_mark_eV": -0.3}, "P 3p": {"electrons_per_atom": 4.4, "centre_eV": -1.84, "lower_mark_eV": -4.9, "upper_mark_eV": -0.3}}, "shares_within_0.3_eV_of_the_valence_band_top_percent": {"As 4p": 37, "P 3p": 36, "Au 5d": 13, "the rest": 14}, "shares_within_0.3_eV_of_the_conduction_band_bottom_percent": {"As 4p": 4, "P 3p": 3, "Au 5d": 1, "As 4s": 1, "the rest": 92}, "shares_of_the_highest_filled_state_percent": {"As 4p": 38, "P 3p": 36, "Au 5d": 14, "the rest": 12}, "shares_of_the_lowest_empty_state_percent": {"As 4p": 2, "P 3p": 1, "the rest": 97}}, "ground_state": {"method": "r²SCAN+rVV10", "program": "our DFT code", "energy_above_hull_meV_per_atom": 0, "magnetic_order": "none"}, "notes_on_the_results": {"notes": ["The highest energy at which Rb 4p holds most of the states is −11.96 eV, and the next band begins 1.10 eV above that.", "The rest of the states lies in shells that aren't named, such as most elements' outer s, or in no orbital, as between the atoms. At the conduction-band bottom it is so large that the named shells are a poor description. Most metals' empty p shells aren't projected on, so their neighbours' counts and shares take in part of that weight."]}, "run_times": {"this_property": ["Our DFT code, r²SCAN+rVV10 single point with density of states (8 atoms, 4×4×4 k-mesh, 9×9×9 k-mesh for the density of states): 45 s on 16 vCPUs (Intel Xeon)."]}}